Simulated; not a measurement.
{"formula": "TaSbO4", "space_group": "Pnna", "property": "band gap under pressure", "method": {"name": "r²SCAN, from cells of slightly less and more volume with the shape and atoms relaxed, at 0 K", "program": "dft", "known_error": "In our tests of r²SCAN on nine mostly stiff crystals without moments, the gap's dE/d ln V was on average 1.0 eV from the measured one and its dE/dP 7 meV per GPa, though a soft crystal's error per GPa can be many times that."}, "notes": ["The slopes leave out spin–orbit coupling, which can change them.", "The remaining notes are on the crystal's structure and ground state.", "In a wide-gap oxide of Ti, V, Nb, Ta, Mo or W, the gap in r²SCAN is typically 0 to 15% below the measured edge of absorption, by our tests."], "caution": "Some of these results are doubtful; see the notes after them.", "structure": {"cell": {"a": 5.56, "b": 11.887, "c": 4.97}, "sites": [["Ta", "4d", 0.1236, 0.25, 0.25], ["Sb", "4c", 0.25, 0, 0.6958], ["O", "8e", 0.0808, 0.0948, 0.4165], ["O", "8e", 0.1513, 0.6991, 0.5075]], "relaxed_in": "r²SCAN", "starting_structure": "a calculated one from the Materials Project"}, "values": {"gap_slope_with_pressure_meV_per_GPa": null, "gap_slope_with_log_volume_eV": null, "least_direct_gap_slope_with_log_volume_eV": null, "hydrostatic_bulk_modulus_GPa": 102}, "ground_state": {"method": "r²SCAN", "program": "dft", "energy_above_hull_meV_per_atom": 0, "band_gap_eV": 3.43, "band_gap_with_spin_orbit_eV": 3.35, "magnetic_order": "none"}, "notes_on_the_results": {"notes": ["With 2% less and more volume (steps of 0.02 in ln V), and the shape and atoms relaxed, the pressure changes by +2.12 and −1.95 GPa, which is a bulk modulus of 102 GPa. Each 1% of volume changes a by 0.25%, b by 0.32% and c by 0.43%.", "The r²SCAN gap changes by −12 meV when squeezed and by 0 meV when stretched. Those make no single slope. The squeezed side alone gives a dE/d ln V of 0.61 eV and the stretched side −0.01, and neither counts as a result.", "The least direct gap changes by −24 meV when squeezed and by +16 meV when stretched. Those make no single slope. The squeezed side alone gives a dE/d ln V of 1.21 eV and the stretched side 0.78, and neither counts as a result."]}, "run_times": {"this_property": ["r²SCAN relaxation in a fixed cell, 6 runs (24 atoms, 120 k-points): from 13 s (2 steps) to 30 s (5 steps) on 16 vCPUs (AMD EPYC), summing to 2.2 min.", "r²SCAN single point with band energies, 3 runs (24 atoms, bands at 35 k-points): from 8 s to 11 s (both of those: 24 k-points) on 16 vCPUs (AMD EPYC), summing to 29 s.", "Together these used 43 vCPU-minutes."]}}